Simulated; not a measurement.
{"formula": "Sr5Bi3O12", "space_group": "P-1", "property": "plasma frequency and Fermi velocity", "method": {"name": "r²SCAN", "program": "The DFT code and BoltzTraP2 26.3.1", "known_error": "In our tests on 28 metals, its plasma frequencies missed the measured ones by 13% in the median and were mostly too high, most of all in the magnets Fe and FeSn, at 1.7 and 2.6 times the measured."}, "notes": ["BoltzTraP2 interpolated the bands from 898 irreducible k-points. The sums over the Fermi surface are at 300 K, without spin–orbit coupling. The plasma frequency is Drude's, unscreened. All electrons are taken to have one mean free path λ, which isn't calculated. Correlations that make electrons heavier are left out."], "caution": "The crystal's structure or ground state is in some doubt; see the notes after the results.", "structure": {"cell": {"a": 5.95, "b": 6.119, "c": 8.489, "alpha": 89.67, "beta": 89.82, "gamma": 89.97}, "sites": [["Sr", "1a", 0, 0, 0], ["Sr", "2i", 0.0152, 0.5513, 0.7571], ["Sr", "2i", 0.4889, 0.0484, 0.7553], ["Bi", "1b", 0, 0, 0.5], ["Bi", "1e", 0.5, 0.5, 0], ["Bi", "1h", 0.5, 0.5, 0.5], ["O", "2i", 0.1048, 0.0425, 0.2724], ["O", "2i", 0.2087, 0.2822, 0.5628], ["O", "2i", 0.2125, 0.3252, 0.9543], ["O", "2i", 0.2863, 0.7896, 0.556], ["O", "2i", 0.33, 0.786, 0.9493], ["O", "2i", 0.3966, 0.5409, 0.2507]], "relaxed_in": "r²SCAN", "starting_structure": "a calculated one from the Materials Project"}, "values": {"plasma_frequency_eV": 1.2, "rms_fermi_velocity_1e5_m_per_s": 2.43, "resistivity_times_mean_free_path_1e-16_ohm_m2": 85.6, "lowest_plasma_frequency_eV": 0.32, "highest_plasma_frequency_eV": 1.79, "resistivity_times_mean_free_path_along_best_axis_1e-16_ohm_m2": 38.3, "resistivity_times_mean_free_path_along_worst_axis_1e-16_ohm_m2": 928}, "ground_state": {"method": "r²SCAN", "program": "dft", "energy_above_hull_meV_per_atom": 8, "magnetic_order": "none"}, "notes_on_the_results": {"notes": ["The plasma frequency is 1.79 eV along b, 0.99 along a and 0.32 along c, with a root mean square of 1.20.", "The resistivity times λ is 38.3 × 10⁻¹⁶ Ω m² along b, 127 along a and 928 along c, with a harmonic mean of 85.6.", "The remaining notes are on the crystal's structure and ground state.", "By the formula's charges, its Bi has a partly filled s shell, so in the real crystal those ions may split into two valences and open a gap. In our tests BaBiO₃, SrBiO₃ and BiO₂ were metals with one Bi site, but had gaps in lower forms with two."]}, "run_times": {"this_property": ["r²SCAN single point with band energies, 5 runs (20 atoms, 150 k-points): from 22 s (bands at 122 k-points) to 51 s (bands at 898 k-points) on 16 vCPUs (AMD EPYC), summing to 2.6 min.", "BoltzTraP2, band interpolation and Boltzmann transport, 3 runs (20 atoms, 1 band): from 2 s (122 irreducible k-points) to 4 s (898 irreducible k-points) on 4 vCPUs (AMD EPYC), summing to 9 s.", "Together these used 43 vCPU-minutes."]}}